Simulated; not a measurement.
{"formula": "Rb3LaSb2O8", "space_group": "P-3m1", "property": "orbital make-up of the electronic states", "method": {"name": "r²SCAN, with Löwdin's projections of the states", "program": "our DFT code", "known_error": "In our tests on 61 crystals, our DFT code and VASP agreed within 0.05 eV on a centre and 1 point on a share nine times in ten, but another choice of orbitals often changes a share by 10 to 60% of itself, and typically moves a centre by 0.1 eV, or by 0.3 for an early metal's d and 0.7 for a metal's p."}, "notes": ["Our DFT code projects the states on free atoms' orbitals, made orthogonal by Löwdin's method, and our own script averages over energy, so counts and shares are approximate.", "A shell's centre is the mean energy of the middle 80% of its filled states, over all its element's atoms, and its marks are the means around their 10% and 90% points. Its count includes its share of the bonds, so a formally empty shell has one too.", "What a shell has below the lowest energy that is counted, as in the 2s bands of N, O and F, is left out, so its count can be short.", "Energies are from the valence-band top, and states are counted down to −12 eV, or −17 for Rb 4p and Sb 5s. A shell may have gaps between its marks, so its centre is a mean and needn't be a level. Weight in a distant band can pull a mark far out, and the centre too.", "The shares of the highest filled and the lowest empty state are means over any states that are degenerate with them. Those within 0.3 eV can differ, since a flatter band nearby can outweigh that state.", "The d shell of La is wide enough to take in part of the neighbours' states, so its weight in the filled states can be too high.", "The f shell of La is empty in the free atom, so its count is mixed in from other states, and its weight in the filled states depends much on the projection.", "These states are calculated without spin–orbit coupling, which would split Rb 4p and Sb 5p.", "The remaining notes are on the crystal's structure and ground state.", "The gap in r²SCAN is typically 20 to 30% too narrow, by our tests."], "caution": "Some of these results are doubtful; see the notes after them.", "structure": {"cell": {"a": 6.299, "c": 8.021}, "sites": [["Rb", "1a", 0, 0, 0], ["Rb", "2d", "1/3", "2/3", 0.3304], ["La", "1b", 0, 0, 0.5], ["Sb", "2d", "1/3", "2/3", 0.7762], ["O", "2d", "1/3", "2/3", 1.0057], ["O", "6i", 0.1749, 0.8251, 0.6793]], "relaxed_in": "r²SCAN", "starting_structure": "a calculated one from the Alexandria database"}, "values": {"filled_shells": {"Rb 4p": {"electrons_per_atom": 6.0, "centre_eV": -8.78, "lower_mark_eV": -8.9, "upper_mark_eV": -8.7}, "La 5d": {"electrons_per_atom": 1.2, "centre_eV": -2.37, "lower_mark_eV": -5.9, "upper_mark_eV": -1.1}, "La 4f": {"electrons_per_atom": 0.2, "centre_eV": -1.48, "lower_mark_eV": -3.7, "upper_mark_eV": -0.6}, "Sb 5s": {"electrons_per_atom": 0.7, "centre_eV": -6.44, "lower_mark_eV": -9.6, "upper_mark_eV": -6.0}, "Sb 5p": {"electrons_per_atom": 1.2, "centre_eV": -3.09, "lower_mark_eV": -3.8, "upper_mark_eV": -2.1}, "O 2p": {"electrons_per_atom": 5.0, "centre_eV": -1.37, "lower_mark_eV": -3.8, "upper_mark_eV": -0.3}}, "shares_within_0.3_eV_of_the_valence_band_top_percent": {"O 2p": 96, "Sb 5p": 1, "the rest": 3}, "shares_within_0.3_eV_of_the_conduction_band_bottom_percent": {"O 2p": 24, "Sb 5s": 16, "La 4f": 1, "Sb 5p": 1, "the rest": 58}, "shares_of_the_highest_filled_state_percent": {"O 2p": 97, "the rest": 2}, "shares_of_the_lowest_empty_state_percent": {"O 2p": 22, "Sb 5s": 14, "the rest": 64}}, "ground_state": {"method": "r²SCAN", "program": "our DFT code", "energy_above_hull_meV_per_atom": 59, "magnetic_order": "none"}, "notes_on_the_results": {"notes": ["The highest energy at which Rb 4p holds most of the states is −8.65 eV, and the next band begins 1.85 eV above that.", "The rest of the states lies in shells that aren't named, such as most elements' outer s, or in no orbital, as between the atoms. At the conduction-band bottom it is so large that the named shells are a poor description. Most metals' empty p shells aren't projected on, so their neighbours' counts and shares take in part of that weight."]}, "run_times": {"this_property": ["Our DFT code, r²SCAN single point with density of states (14 atoms, 75 k-points, 700-point k-mesh for the density of states): 18 s on 16 vCPUs (Intel Xeon)."]}}